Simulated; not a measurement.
{"formula": "BeAs2", "space_group": "C2/c", "property": "doping limits", "method": {"name": "r²SCAN supercells of the charged native defects, at one k-point, corrected for their size, and set against HSE06's band edges", "program": "VASP 6.6.1, with our DFT code for the band edges and the permittivity, and pydefect 0.10.1 for the correction", "known_error": "Where two crystals' limits differed by 0.75 eV or more, the one with the lower value had reached the higher measured carrier density in 26 of 26 p-type pairs, mostly against three oxides, and 36 of 47 n-type ones, and in wide gaps the limits can be too hopeful by 0.7 eV or more."}, "notes": ["A limit is the Fermi level at which the first of these native defects costs nothing, and says nothing of whether a dopant dissolves or is shallow."], "structure": {"cell": {"a": 10.694, "b": 10.692, "c": 8.369, "beta": 108.61}, "sites": [["Be", "8f", 0.0826, 0.1862, 0.0755], ["Be", "8f", 0.17, 0.4389, 0.4242], ["As", "4e", 0, 0.0746, 0.25], ["As", "4e", 0, 0.5503, 0.25], ["As", "8f", 0.0798, 0.3125, 0.5705], ["As", "8f", 0.1691, 0.0627, 0.9273], ["As", "8f", 0.2381, 0.3122, 0.2504]], "relaxed_in": "r²SCAN", "starting_structure": "a guess, made by putting other elements into another crystal's structure, and relaxing or resizing it with learned potentials"}, "values": {"host_band_gap_eV": 1.01, "p_type_limit_above_valence_band_eV": -0.82, "n_type_limit_below_conduction_band_eV": -0.68, "growth_for_these_limits": "the best for each doping", "are_only_lower_bounds": true}, "ground_state": {"method": "r²SCAN", "program": "our DFT code", "energy_above_hull_meV_per_atom": 0, "magnetic_order": "none"}, "notes_on_the_results": {"notes": ["The limits are from vacancies of Be and As; the vacancy of a whole As₈ group; interstitial Be and As; the antisites Be on As and As on Be. Of the sites of As, only three were calculated. Net charges are in brackets, with any spin. The elements' usual charges are no guide here, so each is taken with its electrons paired at growing charges of both signs, up to one that is too great for it, and beyond 4 only as far as its ions' full charges lead. Unpaired electrons are tried where one of those states has a level for them. A listed state needn't be the defect's stable one anywhere in the gap, and at a high charge may include carriers that the host traps beside it. A defect that rebuilds its bonds in a way that wasn't calculated may cost less, which would make a limit too hopeful. No group was calculated as an interstitial. The supercell has 48 atoms, and its images lie 9.9 Å apart. There, at one mean-value k-point, away from Γ, VASP relaxed 122 defect structures with PBEsol, and then, with r²SCAN, each defect's best at each charge that it held. A relaxation stops, often at its first step in the second functional, once it is predicted to gain under 4 meV more in the first or 8 meV in the second, and that gain is counted. One that runs out of steps may have up to 50 meV left. The size correction (after Kumagai and Oba) uses a static permittivity of 11.5 to 12.0 by axis.", "Aligned by the mean electrostatic potential, HSE06's valence-band top lies 0.23 eV below r²SCAN's, and its conduction-band bottom 0.16 eV above r²SCAN's, whose gap is 0.63 eV with the supercell's settings. The chemical potentials are bounded by the crystal's competing phases, calculated in our DFT code with r²SCAN at 0 K. Any lower form of its own formula is ignored.", "p-type limit: −0.82 eV, counted from the valence-band top into the gap, and so inside the band. Only with the Fermi level there would interstitial Be (2+) and As on Be (3+) cost nothing. This is in the growth that favours p-type doping most, with chemical potentials, counted from the elements at 0 K, of −0.16 eV for Be and −0.28 eV for As.", "In that growth, with the Fermi level at the valence-band top, the formation energies, in the order in which the donors would pin it, are 1.64 eV for interstitial Be (2+), 2.47 eV for As on Be (3+), 2.31 eV for As on Be (2+, spin 1/2), 5.08 eV for interstitial As (3+), 3.57 eV for the Be vacancy (2+), 15.18 eV for the As₈ vacancy (8+), 2.02 eV for Be on As (+), 2.10 eV for interstitial Be (+, spin 1/2), 2.10 eV for the As vacancy (+), 2.47 eV for As on Be (+) and 3.65 eV for interstitial As (+). Where a defect costs more at a greater charge, by these energies it never takes that charge with the Fermi level in the gap. Interstitial Be (2+) has 4 Be at 2.37 to 2.40 Å and 6 As at 2.55 to 2.59 Å.", "n-type limit: −0.68 eV, counted from the conduction-band bottom into the gap, and so inside the band. Only with the Fermi level there would the Be vacancy (2−) cost nothing. This is in the growth that favours n-type doping most, with chemical potentials, counted from the elements at 0 K, of −0.10 eV for Be and −0.31 eV for As, in equilibrium with solid Be₃As₂ from our own calculations. The limit depends on how stable solid Be₃As₂ really is, for which only a predicted structure was used.", "In that growth, with the Fermi level at the conduction-band bottom, the formation energies, in the order in which the acceptors would pin it, are 1.36 eV for the Be vacancy (2−), 2.78 eV for Be on As (3−), 2.12 eV for Be on As (2−, spin 1/2), 3.57 eV for the As vacancy (3−), 1.77 eV for Be on As (−), 1.93 eV for the Be vacancy (−, spin 1/2), 2.00 eV for the As vacancy (−) and 3.43 eV for interstitial As (−). Where a defect costs more at a greater charge, by these energies it never takes that charge with the Fermi level in the gap. Around the Be vacancy (2−), its 4 nearest As (at first 2.21 to 2.27 Å away) move about 0.15 Å inwards.", "The Be vacancy (4+), the Be vacancy (+), the Be vacancy (3+), the As vacancy (3+), the As vacancy (2+), interstitial Be (4+), interstitial Be (3+), interstitial As (2+), Be on As (3+) and Be on As (2+) are left out, since each doesn't hold that charge here, and takes electrons from the valence band or from distant atoms. The As₈ vacancy (2+), the As₈ vacancy (4+), the As₈ vacancy (6+), the Be vacancy (4−), the Be vacancy (3−), the As₈ vacancy (2−), the As₈ vacancy (−), interstitial Be (2−), interstitial Be (−), interstitial As (3−), interstitial As (2−), As on Be (−), As on Be (3−) and As on Be (2−) are left out, since each doesn't hold that charge here, and gives electrons to the conduction band or to distant atoms. The As vacancy (2−) is left out, since it gave no energy, so a limit may in truth lie deeper in the gap. Whether a defect holds a charge was tested only in PBEsol or r²SCAN, so a state that is left out might be held with the Fermi level between r²SCAN's band edge and HSE06's. Both limits lie beyond r²SCAN's own band edges, so such a state could pin the Fermi level sooner. A hole or an electron in a wide orbital that is made of a band's own states is taken to move with that band's edge from r²SCAN to HSE06. The formation energies above include that change, which is 0.46 eV for the Be vacancy (2+), 0.16 eV for interstitial Be (+, spin 1/2), 0.46 eV for interstitial As (3+), 0.23 eV for the Be vacancy (−, spin 1/2), 0.31 eV for the As vacancy (3−), 0.31 eV for Be on As (3−) and 0.16 eV for Be on As (2−, spin 1/2). Far inside a band, a charge state that wasn't calculated can form first. So may one that the defect doesn't hold at the band's edge. Such a limit can therefore be too hopeful, by up to about 1 eV.", "The remaining notes are on the crystal's structure and ground state.", "At its size, the gap in r²SCAN is typically 20 to 40% too narrow, by our tests, and can be under half the real one."]}, "run_times": {"this_property": ["Our DFT code, r²SCAN single point (24 atoms, 18 k-points): 17 s on 4 vCPUs (AMD EPYC).", "Our DFT code, HSE06 single point with band energies, 2 runs (24 atoms, 45 k-points): 4.1 min (bands at 2 k-points) and 4.5 min (bands at 1 k-point) on 32 vCPUs (AMD EPYC).", "Our DFT code, r²SCAN single point with band energies (24 atoms, 45 k-points, bands at 4 k-points): 12 s on 16 vCPUs (AMD EPYC).", "Our DFT code, r²SCAN DFPT Γ-point phonons, permittivity and Born charges with their ground state (24 atoms, 100 k-points, further k-points of its own for the field's response): 5.8 min on 16 vCPUs (AMD EPYC).", "pydefect, finite-size charge corrections, 142 runs: 2 to 4 s each on 4 vCPUs (Intel Xeon), summing to 4.9 min.", "Its runs, timed or not, include those on the perfect crystal, and any on an element, but not those behind its hull of competing phases."]}}